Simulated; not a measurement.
{"formula": "Dy2Mo2O7", "space_group": "I4_1/a", "property": "surface energy and band edges", "of": {"face": "(1 2 3)", "terminations": ["O, with Dy3MoO4 at 0.30 Å beneath it as cut", "O, with 2 O at 0.23 Å, O at 0.48 Å and DyMo3 at 0.76 Å beneath it as cut"]}, "method": {"name": "r²SCAN+U (U = 2.7 eV on Mo) on a slab", "program": "our DFT code"}, "notes": ["The cut parts a slightly buckled plane of atoms, and a face that ends in the whole plane can have very different values.", "The cut breaks 12.1 Dy–O (2.23 to 2.52 Å) and 7.8 Mo–O (2.00 to 2.07 Å) bonds per nm², for the two new faces together.", "The slab's two sides differ, so its energy and stress are their means, and any pair of numbers is in the order of the terminations.", "With a U, the d or f electrons at a face may have several states, and no other was sought.", "The slab is bare and stoichiometric. A learned potential (PET-OMat) chose its cut.", "The remaining notes are on the crystal's structure and ground state.", "Dy is calculated as trivalent, with its 4f electrons held in the core, so their moment and levels are left out. Its PAW file is pslibrary's, regenerated with an added f projector that was set by agreement with VASP.", "The gap in r²SCAN+U may be too narrow, but a U on Mo or W can also open a gap in a crystal that is really a metal.", "r²SCAN+U can choose the wrong magnetic order, or give one to a crystal that really has none.", "With a U, an order of the d orbitals can distort a crystal far more than it really does."], "caution": "Some of these results are doubtful; see the notes after them.", "values": {"mean_surface_energy_J_per_m2": null, "ionisation_energy_eV": null, "electron_affinity_eV": null}, "structure": {"origin_choice": 2, "cell": {"a": 7.279, "c": 10.265}, "sites": [["Dy", "8c", 0, 0, 0], ["Mo", "8d", 0, 0, 0.5], ["O", "4a", 0, 0.25, 0.125], ["O", "8e", 0, 0.25, 0.4124], ["O", "16f", 0.211, 0.0335, 0.633]], "relaxed_in": "r²SCAN+U (U = 2.7 eV on Mo)", "starting_structure": "a calculated one from the Materials Project", "slab": {"atoms": 176, "thickness_A": 18.9, "surface_cell": {"a": 7.27, "b": 16.27, "gamma": 77.1}}}, "ground_state": {"method": "r²SCAN+U", "program": "our DFT code", "energy_above_hull_meV_per_atom": 0, "magnetic_order_without_4f_moments": "ferromagnetic"}, "notes_on_the_results": {"notes": ["Those differ slightly, which adds to the error of any difference between the runs, and can by itself fail a check.", "As cut, the slab has an electric field inside, from a polar cut or from charge that passes between its sides, and it wasn't relaxed. Another termination of this face needn't have one. Such a field tilts a slab's levels, and makes its energy depend on its thickness. So its figures are unreliable, and none is given as a value.", "The remaining notes are on the crystal's structure and ground state.", "The crystal's relaxation began in space group Fd-3m with 22 atoms in the primitive cell, and didn't keep that symmetry.", "The gap depends on the magnetic order: on the k-points of the final runs in r²SCAN+U, an order with opposed spins at +9.0 meV per Mo has a gap about 0.3 eV wider than the given order's."], "on_the_method": {"known_error": "None applies, since it gives no value."}}, "run_times": {"this_property": ["The learned potential PET-OMat, first guess at the structure, which DFT may not use (22 atoms): 10 s on 4 vCPUs (AMD EPYC).", "The learned potential PET-OMat, screening and relaxations of candidate slabs, 6 runs: from 14 s (at most 96 atoms) to 7.8 min (at most 96 atoms, 8 faces) on 16 vCPUs (AMD EPYC), summing to 17 min.", "Our DFT code, r²SCAN+U single point, 14 runs (spin-polarised): from 19 s (22 atoms, 96 k-points) to 13 min (66 atoms, 64 k-points, cell with vacuum) on 16 vCPUs (AMD EPYC), summing to 36 min.", "Our DFT code, r²SCAN+U single point, 4 runs (spin-polarised, cell with vacuum): from 18 min (110 atoms, 48 k-points) to 45 min (176 atoms, 32 k-points) on 32 vCPUs (AMD EPYC), summing to 2.2 h.", "Our DFT code, r²SCAN+U relaxation in a fixed cell, 6 runs (spin-polarised): from 96 s (22 atoms, 120 k-points, 6 steps) to 23 min (110 atoms, 12 k-points, cell with vacuum, 15 steps) on 16 vCPUs (AMD EPYC), summing to 53 min.", "Our DFT code, r²SCAN+U single point with band energies, 2 runs (110 atoms, 12 k-points, bands at 17 k-points, spin-polarised, cell with vacuum): 7.0 to 7.1 min each on 16 vCPUs (AMD EPYC).", "Our DFT code, r²SCAN+U single point with band energies, 2 runs (22 atoms, bands at 1 k-point, spin-polarised): 15 s (3×3×3 k-mesh) and 21 s (4×4×4 k-mesh) on 4 vCPUs (AMD EPYC).", "Our DFT code, HSE06 single point with band energies, 2 runs (22 atoms, 3×3×3 k-mesh, bands at 2 k-points, spin-polarised): 2.2 to 3.1 min each on 16 vCPUs (AMD EPYC).", "Our DFT code, PBEsol+U single point, 2 runs (22 atoms, 2×2×2 k-mesh, spin-polarised): 10 to 12 s each on 4 vCPUs (AMD EPYC).", "Our DFT code, PBEsol+U search for the lowest filling of the orbitals (22 atoms, 2×2×2 k-mesh, spin-polarised, light settings): 56 s on 4 vCPUs (AMD EPYC).", "Our DFT code, HSE06 single point (66 atoms, 6 k-points, spin-polarised, cell with vacuum): 85 min on 32 vCPUs (AMD EPYC).", "Our DFT code, r²SCAN+U single point, 4 runs (spin-polarised, cell with vacuum): from 17 min (110 atoms, 12 k-points) to 66 min (176 atoms, 8 k-points) on 32 vCPUs, summing to 2.5 h.", "Together these used 230 vCPU-hours.", "These runs were for 6 cuts of its faces together."]}}